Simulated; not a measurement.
{"material": "C2/m Nb₆C₅(11-1) on P6₃/mmc Ta₂AlC(0001)", "family": "joints between two conductors", "design": {"substrate": "Ta2AlC", "film": "Nb6C5", "fit": 1}, "method": "One abrupt interface between two stoichiometric slabs in vacuum, at 0 K, with the film strained to the substrate. Each crystal was relaxed beforehand in r²SCAN+rVV10 in VASP. The learned potential PET-MAD ranked its faces and endings, and with D3 chose the arrangement, and but for a ferromagnet set the film's thinning and inner displacements and each slab's far face, which DFT holds as they are. r²SCAN+rVV10 in our DFT code (PAW, 480 eV, dipole correction) relaxed up to 6 Å on each side of the interface, and the same atoms of each slab alone, for up to three pairs of endings. The values are those of the pair with the highest work of separation less what its two cuts cost in the potential.", "check_against_measurements": {"summary": "The works were compared with published values for 30 pairs. The 6 pairs of solid elements, whose values rest on estimated surface energies, were 0.27 J/m² off (root mean square), but the 24 of a metal on a carbide, nitride or boride, mostly measured as liquid drops and then raised by 28% (the median by which the solid metals' calculated surface energies exceed their liquids' measured surface tensions), were 1.3 J/m² too high on average, and their differences hardly beat predicting none (1.15 against 1.26 J/m²). The work functions of 41 faces, nearly all of elements, were 0.31 eV off, and 0.11 eV too low on average. Works between other compounds, and the distance, are unchecked. About a fifth of the library was added after this comparison: most of its magnets, ordered alloys and semimetals, every crystal of over 24 atoms, and those with Pr, Nd or a noble gas.", "properties": {"work of separation": {"bar": "missed, with an error in a change of 1.18 J/m², against a bar of 0.45 and 1.44 for predicting no change", "least_change_taken_as_resolved": "1.45 J/m²"}, "contact potential": {"bar": "missed, with an error in a change of 0.41 eV, against a bar of 0.30 and 0.82 for predicting no change", "least_change_taken_as_resolved": "0.45 eV"}}}, "known_limit": "Where a line on other endings gives only their values, their warnings weren't printed. Such an ending may have a field, charge in its bands, next to no gap or rearranged atoms, as about half of those in a test of junctions did.", "warnings": ["Nothing tests whether the two crystals would react, or whether this interface could be grown. Other faces, endings or oxygen contents can give very different values."], "caution": "Some of these results are doubtful; see the notes after them.", "substrate": {"formula": "Ta2AlC", "space_group": "P6_3/mmc", "lattice_lengths_A": [3.068, 3.068, 13.912], "face": "(0001)", "cells_in_the_ending": 1, "outer_planes_before_relaxing": "Ta, C at 1.3 Å, Ta at 2.5 Å", "bare_work_function_eV": 5.15}, "film": {"formula": "Nb6C5", "space_group": "C2/m", "lattice_lengths_A": [5.478, 9.474, 5.469], "face": "(11-1)", "cells_in_the_ending": 1, "outer_planes_before_relaxing": "C, Nb₂ at 0.7 Å, C₂ at 1.4 Å, Nb₂ at 2.0 Å", "bare_work_function_eV": 4.47}, "fit": "2 cells of Nb₆C₅(11-1) on 8 of Ta₂AlC(0001), with [101] along [11-20], in 65.2 Å² and 130 atoms; the film is strained by +1.4% and −2.7% in the plane and +0.4% along its normal", "values": {"work_of_separation_J_per_m2": 4.29, "shortest_distance_across_A": 2.14, "contact_potential_eV": -0.68}, "standard_errors": {}, "definitions": {"work_of_separation_J_per_m2": "The energy to part the interface into two relaxed slabs, with the film still strained.", "shortest_distance_across_A": "The shortest distance between an atom of the substrate and one of the film.", "contact_potential_eV": "The film's work function less the substrate's, on the bare faces that join."}, "search": ["the learned potential PET-MAD, with D3's dispersion, relaxed 64 placings of 4 pairs of endings, and has a work of separation of 4.71 J/m² for this one", "Ta₂AlC ends, before relaxing and in one cell of its face, in Ta, C at 1.3 Å, Ta at 2.5 Å", "Nb₆C₅ ends, before relaxing and in one cell of its face, in C, Nb₂ at 0.7 Å, C₂ at 1.4 Å, Nb₂ at 2.0 Å"], "other_endings": ["in the same DFT with Nb₆C₅ ending in Nb₂, C₂ at 0.7 Å, Nb₂ at 1.3 Å, C₂ at 2.0 Å, which ranks 0.15 J/m² behind: contact potential −1.48 eV and work of separation 4.13 J/m²", "in the same DFT with Ta₂AlC ending in Al, Ta at 2.2 Å and Nb₆C₅ ending in Nb₂, C₂ at 0.7 Å, Nb₂ at 1.3 Å, C₂ at 2.0 Å, which ranks 0.76 J/m² behind: contact potential −0.62 eV and work of separation 3.53 J/m²"], "bonding": "shortest distance across 2.14 Å (C–Ta, the film's atom first); contacts within 1.17 times their covalent radii and 0.7 Å of both atoms' shortest: C–Ta 12.3 per nm² at 2.14–2.61 Å, Nb–Ta 9.2 per nm² at 2.70–3.04 Å", "structure": {"cell_A": [[-6.136, 0.0, 0.0], [3.068, -10.627, 0.0], [0.0, 0.0, 38.4]], "symbols": "Al Ta C Ta Al Ta C Ta Al Ta C Ta Al Ta C Ta Al Ta C Ta Al Ta C Ta Al Ta C Ta Al Ta C Ta Al Ta C Ta Al Ta C Ta Al Ta C Ta Al Ta C Ta Al Ta C Ta Al Ta C Ta Al Ta C Ta Al Ta C Ta Nb Nb C C Nb Nb C C Nb Nb C Nb Nb C C Nb Nb C C Nb Nb C Nb Nb C C Nb Nb C C Nb Nb C Nb Nb C C Nb Nb C C Nb Nb C Nb Nb C C Nb Nb C C Nb Nb C Nb Nb C C Nb Nb C C Nb Nb C", "substrate_atoms": 64, "positions_from_the_learned_potential_A": [[-1.53, -6.2, 6.98], [-0.0, -7.08, 9.21], [-1.53, -7.97, 10.46], [-1.53, -6.2, 11.73], [0.0, -7.08, 13.94], [-1.54, -6.26, 16.16], [-1.52, -7.94, 17.53], [0.04, -7.03, 18.88], [-3.07, -3.55, 6.98], [-1.54, -4.43, 9.21], [-3.07, -5.31, 10.46], [-3.07, -3.54, 11.73], [-1.53, -4.43, 13.94], [-3.07, -3.51, 16.1], [-3.07, -5.34, 17.37], [-1.56, -4.43, 18.48], [-4.6, -0.89, 6.98], [-3.07, -1.77, 9.21], [-4.6, -2.66, 10.46], [-4.6, -0.89, 11.73], [-3.07, -1.77, 13.94], [-4.58, -0.86, 16.15], [-4.6, -2.63, 17.36], [-3.08, -1.89, 18.74], [1.53, -6.2, 6.98], [-3.07, -7.08, 9.21], [1.53, -7.97, 10.46], [1.53, -6.2, 11.73], [-3.07, -7.08, 13.94], [1.54, -6.25, 16.16], [1.55, -7.94, 17.53], [-3.04, -7.17, 18.94], [0.0, -3.55, 6.98], [-4.6, -4.43, 9.21], [0.0, -5.31, 10.46], [0.0, -3.54, 11.73], [-4.6, -4.43, 13.94], [0.0, -3.54, 16.12], [0.01, -5.38, 17.36], [-4.58, -4.43, 18.51], [-1.53, -0.89, 6.98], [-0.0, -1.77, 9.21], [-1.53, -2.66, 10.46], [-1.53, -0.89, 11.73], [0.0, -1.77, 13.94], [-1.55, -0.86, 16.15], [-1.55, -2.62, 17.36], [-0.01, -1.81, 18.61], [0.0, -8.86, 6.98], [1.53, -9.74, 9.21], [-3.07, -0.0, 10.46], [0.0, -8.86, 11.73], [1.53, -9.74, 13.94], [0.01, -8.83, 16.24], [-3.06, -0.04, 17.41], [1.54, -9.76, 18.69], [-3.07, -8.86, 6.98], [-1.54, -9.74, 9.21], [-6.14, -0.0, 10.46], [-3.07, -8.86, 11.73], [-1.53, -9.74, 13.94], [-3.06, -8.85, 16.23], [-6.13, -0.03, 17.43], [-1.53, -9.75, 18.69], [1.64, -7.24, 31.42], [-1.43, -7.23, 31.38], [-2.96, -5.85, 31.0], [0.1, -5.85, 30.99], [-1.43, -4.46, 30.26], [-4.5, -4.53, 30.16], [-1.44, -8.32, 29.61], [1.64, -8.29, 29.6], [0.11, -6.89, 28.88], [-2.98, -6.92, 28.88], [-4.5, -5.39, 28.25], [-1.42, -9.18, 27.57], [1.63, -9.2, 27.54], [0.11, -7.83, 26.88], [-2.97, -7.79, 26.86], [1.63, -6.28, 26.33], [-1.43, -6.4, 26.09], [-2.96, -4.91, 25.56], [0.1, -4.89, 25.53], [-2.93, -8.8, 24.88], [0.07, -8.81, 24.82], [-1.44, -7.34, 24.1], [-2.95, -5.81, 23.55], [0.06, -5.85, 23.49], [-1.45, -4.41, 22.89], [-4.5, -4.39, 22.88], [-1.46, -8.27, 22.02], [1.66, -8.35, 21.68], [0.08, -6.87, 21.26], [-2.98, -6.76, 21.39], [-4.5, -5.42, 21.04], [-1.47, -5.42, 21.0], [-3.01, -8.95, 20.07], [-2.96, -1.93, 31.42], [0.1, -1.92, 31.38], [-1.42, -0.54, 31.0], [-4.51, -0.54, 30.99], [-2.96, -9.77, 30.26], [0.11, -9.85, 30.16], [0.1, -3.01, 29.61], [-2.96, -2.98, 29.6], [-4.49, -1.58, 28.88], [-1.44, -1.61, 28.88], [-2.96, -0.07, 28.25], [0.11, -3.87, 27.57], [-2.98, -3.89, 27.54], [-4.5, -2.51, 26.88], [-1.43, -2.48, 26.86], [-2.97, -0.97, 26.33], [0.11, -1.09, 26.09], [1.64, -10.2, 25.55], [-1.43, -10.17, 25.54], [-1.4, -3.51, 24.91], [-4.53, -3.53, 24.88], [0.1, -2.0, 24.19], [-1.41, -0.45, 23.56], [-4.52, -0.48, 23.54], [-2.99, -9.73, 22.86], [0.12, -9.69, 22.77], [0.09, -2.89, 22.29], [-2.98, -3.01, 22.0], [-4.49, -1.59, 21.5], [-1.44, -1.59, 21.49], [-2.97, -0.21, 21.05], [-6.03, -0.21, 21.04], [-3.03, -3.9, 20.03]], "relaxed_positions_A": [[-1.53, -6.2, 6.98], [-0.0, -7.08, 9.21], [-1.53, -7.97, 10.46], [-1.53, -6.2, 11.73], [0.0, -7.08, 13.94], [-1.54, -6.24, 16.18], [-1.53, -7.95, 17.52], [0.04, -7.03, 18.87], [-3.07, -3.55, 6.98], [-1.54, -4.43, 9.21], [-3.07, -5.31, 10.46], [-3.07, -3.54, 11.73], [-1.53, -4.43, 13.94], [-3.09, -3.53, 16.13], [-3.09, -5.33, 17.39], [-1.58, -4.42, 18.52], [-4.6, -0.89, 6.98], [-3.07, -1.77, 9.21], [-4.6, -2.66, 10.46], [-4.6, -0.89, 11.73], [-3.07, -1.77, 13.94], [-4.61, -0.87, 16.16], [-4.64, -2.62, 17.37], [-3.14, -1.85, 18.69], [1.53, -6.2, 6.98], [-3.07, -7.08, 9.21], [1.53, -7.97, 10.46], [1.53, -6.2, 11.73], [-3.07, -7.08, 13.94], [1.53, -6.24, 16.19], [1.54, -7.95, 17.52], [-3.04, -7.17, 18.88], [0.0, -3.55, 6.98], [-4.6, -4.43, 9.21], [0.0, -5.31, 10.46], [0.0, -3.54, 11.73], [-4.6, -4.43, 13.94], [-0.02, -3.56, 16.13], [-0.01, -5.37, 17.4], [-4.62, -4.41, 18.57], [-1.53, -0.89, 6.98], [-0.0, -1.77, 9.21], [-1.53, -2.66, 10.46], [-1.53, -0.89, 11.73], [0.0, -1.77, 13.94], [-1.55, -0.87, 16.16], [-1.58, -2.62, 17.37], [-0.06, -1.79, 18.6], [0.0, -8.86, 6.98], [1.53, -9.74, 9.21], [-3.07, -0.0, 10.46], [0.0, -8.86, 11.73], [1.53, -9.74, 13.94], [-0.0, -8.84, 16.23], [-3.06, -0.03, 17.42], [1.51, -9.75, 18.73], [-3.07, -8.86, 6.98], [-1.54, -9.74, 9.21], [-6.14, -0.0, 10.46], [-3.07, -8.86, 11.73], [-1.53, -9.74, 13.94], [-3.08, -8.84, 16.21], [-6.14, -0.02, 17.43], [-1.54, -9.75, 18.69], [1.71, -7.21, 31.48], [-1.37, -7.2, 31.43], [-2.89, -5.82, 31.05], [0.16, -5.82, 31.04], [-1.36, -4.43, 30.32], [-4.43, -4.5, 30.21], [-1.37, -8.29, 29.66], [1.71, -8.26, 29.66], [0.18, -6.86, 28.94], [-2.91, -6.89, 28.93], [-4.43, -5.35, 28.31], [-1.36, -9.15, 27.63], [1.69, -9.17, 27.6], [0.17, -7.79, 26.93], [-2.9, -7.76, 26.92], [1.7, -6.25, 26.38], [-1.36, -6.37, 26.15], [-2.89, -4.89, 25.62], [0.16, -4.86, 25.58], [-2.86, -8.79, 24.95], [0.13, -8.81, 24.9], [-1.37, -7.32, 24.17], [-2.87, -5.76, 23.6], [0.13, -5.8, 23.54], [-1.37, -4.4, 22.93], [-4.43, -4.38, 22.92], [-1.37, -8.24, 22.19], [1.74, -8.37, 21.68], [0.15, -6.88, 21.33], [-2.91, -6.79, 21.46], [-4.42, -5.45, 21.08], [-1.42, -5.44, 21.01], [-2.96, -8.94, 20.08], [-2.9, -1.89, 31.48], [0.17, -1.89, 31.43], [-1.36, -0.51, 31.05], [-4.44, -0.51, 31.04], [-2.9, -9.74, 30.32], [0.17, -9.81, 30.21], [0.17, -2.98, 29.66], [-2.89, -2.94, 29.66], [-4.42, -1.54, 28.94], [-1.38, -1.57, 28.93], [-2.89, -0.04, 28.31], [0.18, -3.84, 27.63], [-2.91, -3.86, 27.6], [-4.43, -2.48, 26.93], [-1.37, -2.45, 26.92], [-2.9, -0.94, 26.38], [0.18, -1.06, 26.15], [1.71, -10.18, 25.62], [-1.37, -10.15, 25.6], [-1.33, -3.5, 24.98], [-4.46, -3.52, 24.94], [0.16, -1.98, 24.25], [-1.33, -0.41, 23.61], [-4.43, -0.48, 23.6], [-2.9, -9.72, 22.93], [0.21, -9.65, 22.84], [0.17, -2.88, 22.35], [-2.9, -3.01, 22.05], [-4.41, -1.58, 21.59], [-1.34, -1.57, 21.56], [-2.87, -0.22, 21.09], [-5.91, -0.2, 21.05], [-3.03, -3.89, 20.08]], "largest_force_eV_per_A": 0.039}, "notes_on_the_results": {"warnings": ["The interface has rearranged, moving an atom of C in Nb₆C₅ by 1.5 Å. The work includes that, and another search could end elsewhere."]}, "run_times": ["structure search with the learned potential PET-MAD and D3 (130 atoms): 160 s on 16 vCPUs (Intel Xeon).", "r²SCAN+rVV10 relaxation of a slab in our DFT code, 7 runs (64 to 130 atoms): 53 to 389 s each on 16 vCPUs (AMD EPYC, Intel Xeon).", "r²SCAN+rVV10 single point of a slab in our DFT code, 7 runs (64 to 130 atoms): 45 to 332 s each on 16 vCPUs (AMD EPYC, Intel Xeon)."]}